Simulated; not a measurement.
{"film": "amorphous In–Ga–Zn oxide (In:Ga:Zn = 10:1:1)", "defect": "one F in place of an O", "series": "F atoms in place of O in amorphous In–Ga–Zn oxide (In:Ga:Zn = 10:1:1), from site to site", "method": "Plane-wave PAW DFT in our DFT code, at the one k-point (¼, ¼, ¼) and at the film's own fixed lattice. r²SCAN found the structures, with the middle of a smooth cutoff at 330 eV in the searches and then at 540 eV. HSE06, DD-PBE0 and HISS are single points at those structures, at 510 eV. DD-PBE0 has 1/ε∞ = 0.25 of exact exchange, by the film's calculated ε∞, and HISS is a double range-separated hybrid. An even number of electrons was relaxed without spin, and then tested for a lower magnetic state in r²SCAN, but not in the hybrids. \"HSE06, relaxed\" is no single point, but has each structure converged again in HSE06. At each charge DFT relaxed starting structures about the site. Where a first round of those gave a form of the wanted sort, with an even number of electrons, a learned potential proposed more. The lowest form of that sort was taken, which needn't be the lowest in the cell. Where hops were searched, it then settled, step by step, into any lower minimum that it reaches with its charge kept, either over less than 0.2 eV or, if that minimum is no hop away, by a way no higher than its lowest hop. The film wasn't annealed about it. At +1 it's the ion F⁻ at the chosen O's site, or within 2.5 Å of it. At −1, r²SCAN searched for a form that traps two further electrons on metals, of which one lies within 4.2 Å of that site or of the ion. Where there is none, or the level (+1/−1) lies over the conduction edge, it's a shallow donor as far as this search shows, and any such trap is at most metastable. Its starts had the ion at or beside its site, so that form and level are for an ion that has had no time to diffuse away. Parting into a neutral vacancy and a distant ion is often lower, and is estimated apart, where both were calculated. That adds the vacancy's formation energy to that of the added ion that is its cell's lowest in r²SCAN, with no interaction or barrier. Charge 0 wasn't searched, since all three traps of one electron that we tested gave it to the band in a larger cell. A formation energy has the Fermi level at the same method's conduction edge, counts F from ½F₂ and O from ½O₂ at rest, and has Kumagai and Oba's correction for a charge's images. A level (q/q′) is the Fermi level at which those charges' lowest forms tie. Unless they say otherwise, levels are counted from the same method's conduction edge in the perfect cell, with its atoms at rest, so a positive one is in the band. The valence edge is that cell's highest filled level, and a level under it means that the holes would rather be in the band. Two charges' forms may lie at different places, and what is calculated from both then includes the energy of that move. The edges are from a 2×2×2 mesh through Γ. Electrons that spread over more than a quarter of the atoms are the band's, and give no value. Atoms' charges and spins, lengths and harmonic wavenumbers are r²SCAN's, the last with all but the defect's own atoms held. A free energy adds the ideal gases, those atoms' modes and an O₂'s spin states, less the chosen O's three modes for each O of the film that those atoms include or replace, and no other change in the film's vibrations or edges. To see whether the glass itself had relaxed, each of r²SCAN's forms was undone and relaxed, which can miss a gain. A form one hop away wasn't, and may include one. It's the end of a hop that was recorded, and others may end lower. In, Ga and Zn count as bonded to O, F or N within 2.65, 2.35 and 2.5 Å, and to Cl within 0.35 more. Two anions are bonded within 2.1 Å, or 2.3 with Cl. A metal's count of O leaves out an added O₂. Its bond to O is broken or made if it passes that length by 0.15 Å on both sides. Coordinates are in Å from the middle of the defect's anions, or from the O that has most of a lone hole, as are a form's distances to the chosen site and to other forms. The film's change leaves out any atom that is added or taken out, with its bonds.", "film's_making": "The film is modelled by 7 cubic, periodic and stoichiometric cells of 177 atoms, with no surface and no hydrogen of their own. A learned potential cooled each from a melt, at 30 K/ps from 1,900 to 700 K, at no pressure. Most compositions were cooled more slowly, but those like this one then tend to crystallise. 1 more of this film's cells was dropped for beginning to crystallise. r²SCAN relaxed the cells to zero pressure, though a cube keeps a shear stress of about 1 GPa, and aged them: it put a vacancy (neutral, and +2) or a proton at each O, or a hydride beside each metal atom, relaxed, undid that and relaxed again, and kept any form that was over 0.04 eV lower with no O–O or metal–metal bond. A wider search can still find lower ones. A sputtered or ALD film isn't made so, and its structure may differ.", "known_errors": "At 30 sites of ten such defects in three compositions, r²SCAN's search was repeated with up to twice the starts and other random shakes. Of their 55 forms, 51 kept their energy within 0.05 eV. The other four differed by 0.3 to 0.5 eV (20 to 35% of r²SCAN's mean gap), two each way, so a search can miss a lower form. The two that fell were among the five traps beside F or Cl, so the level (+1/−1) may well be too high, there by 0.15 eV. In cells four times as large, relaxed again in r²SCAN at the lower cutoff and with no new search, 55 formation energies moved by 0.13 eV, and 39 levels by 0.12 (root mean squares; both about 9% of that gap). Those of charged added O, of two holes and of two trapped electrons moved by up to 0.5. At the same structures, 16 r²SCAN levels differed in VASP by 0.04 eV, and 47 formation energies by 0.08 (root mean squares; 3 and 6% of that gap). From each method's conduction edge, 27 two-electron levels of added O, and of N, F or Cl in an O's place, lay on average 0.60 eV higher in r²SCAN than in the RPA with G₀W₀'s edge, and 0.42 higher in HSE06 (20 and 14% of G₀W₀'s gap). DD-PBE0's and HISS's differed from the RPA's by 2 and 4% of it (root mean squares).", "lab_check": "No energy or level of this defect in an amorphous film was compared with a measurement, so those and their trends with composition are unchecked. In crystals, the enthalpies of making ZnF₂ and GaF₃ from their metals' oxides and F₂, with O₂ given off, were compared with measured ones, at 298 K and with r²SCAN's harmonic modes. HSE06's were 2.5% off (0.05 eV for each F; a root mean square), within our bar of 0.2 eV, r²SCAN's and DD-PBE0's 3%, and HISS's 6%. In crystalline In₂O₃ and ZnO, r²SCAN's search found no form that traps further electrons. That agrees with measured films of In₂O₃ and (Mg,Zn)O, in which F is a shallow donor, though most of their F gives no carrier. HSE06's gap of amorphous InGaZnO₄ is 21% under measured ones, and DD-PBE0's and HISS's are 8 to 9% over.", "cell": {"atoms": "In60 Ga6 Zn6 O105", "side_Å": 13.43, "film's_density_g/cm³": 6.57}, "site": "cell 7, site 116 (In3Ga), an O that was chosen at random, apart from its cell's others", "that_O_in_the_perfect_film": {"its_metals_(and_how_many_O_each_has)": "Ga at 1.86 Å (5 O), In at 2.18 Å (5 O), In at 2.24 Å (6 O), In at 2.28 Å (5 O)", "Bader_charge_e": -1.32, "electron's_potential_energy_over_the_mean_at_O_eV": -0.59, "atoms_within_3.5_Å_of_it_xyz": "O 0.00 0.00 0.00; Ga -0.31 1.62 0.86; In 0.27 -2.03 0.76; In 1.14 -0.27 -1.91; In -2.06 -0.36 -0.91; O 1.51 -2.09 -0.87; O -2.36 1.44 0.04; O -1.66 -2.33 -0.12; O -0.98 -0.50 -2.68; O 1.57 2.02 1.47; O -0.83 1.35 2.61; O -1.00 -1.71 2.60; O 0.82 1.63 -2.82; O -0.46 3.35 0.25"}, "cell's_gap_eV": {"r²SCAN": 1.16, "HSE06": 2.12, "DD-PBE0": 2.81, "HISS": 3.02, "HSE06, relaxed": 2.11}, "calculated_static_permittivity_in_the_correction": 14.6, "charges": [{"charge": "+1", "starting_structures": "26", "it_is": "a fluoride ion", "its_anions": [{"atom": "F", "its_metals_(and_how_many_O_each_has)": "Ga at 1.91 Å (4 O), In at 2.28 Å (5 O), In at 2.44 Å (4 O)", "Bader_charge_e": -0.81}], "from_the_chosen_site_Å": 0.12, "film's_change": {"furthest_move": "O by 0.72 Å", "move_over_0.5_Å": "1 O and 1 In", "bonds_broken": "1 In–O", "bonds_made": "3 In–O"}, "atoms_within_3.5_Å_xyz": "F 0.00 0.00 0.00; Ga -0.48 1.63 0.89; In 1.13 -0.40 -1.94; In -2.19 -0.49 -0.97; O -2.33 1.29 0.06; O 1.40 -2.16 -0.84; O 1.42 1.93 1.43; In 0.20 -2.72 0.72; O -0.99 -0.60 -2.63; O -1.75 -2.35 -0.16; O -0.90 1.21 2.62; O 0.78 1.51 -2.77; O -1.01 -1.95 2.57; O -0.61 3.33 0.20; O 3.06 0.42 -1.49; In 3.15 1.48 0.34", "its_own_atoms'_wavenumbers_cm⁻¹": [434, 243, 200], "formation_energy_eV": {"r²SCAN": -1.29, "HSE06": -1.16, "DD-PBE0": -0.86, "HISS": -0.83}, "of_which_the_images'_correction_in_r²SCAN_eV": 0.07, "to_add_for_a_free_energy_eV": {"against": "1 bar of F₂ and 0.2 bar of O₂", "100 °C": -0.07}}, {"charge": "−1", "starting_structures": "42, of which 25 shared their charge with a band, or had no bond to hold it", "it_is": "a fluoride ion, with two electrons trapped near it", "its_anions": [{"atom": "F", "its_metals_(and_how_many_O_each_has)": "Ga at 1.91 Å (4 O), In at 2.28 Å (5 O), In at 2.35 Å (4 O)", "Bader_charge_e": -0.81}], "trapped_electrons": {"of_the_highest_filled_level": "In with 3 O has 34% (and gains 0.86 e)"}, "from_the_chosen_site_Å": 0.3, "film's_change": {"furthest_move": "In by 1.43 Å", "move_over_0.5_Å": "1 In and 1 Zn", "bonds_broken": "5 In–O", "bonds_made": "2 In–O"}, "atoms_within_3.5_Å_xyz": "F 0.00 0.00 0.00; Ga -0.54 1.56 0.95; In 1.17 -0.54 -1.88; In -2.13 -0.64 -0.77; O -2.32 1.23 0.11; O 1.36 1.79 1.56; O -0.97 -0.70 -2.50; O 1.51 -2.25 -0.77; In 1.67 -1.93 1.31; O -1.82 -2.48 0.04; O -1.03 1.18 2.69; O 0.83 1.38 -2.67; O -0.58 3.30 0.37; In 3.12 1.27 0.53; O 3.13 0.31 -1.37", "its_own_atoms'_wavenumbers_cm⁻¹": [435, 271, 185], "trapped_electrons'_Kohn–Sham_level_from_the_conduction_edge_eV": {"r²SCAN": 0.18, "HSE06": -0.14, "DD-PBE0": -0.75, "HISS": -0.4, "HSE06, relaxed": -0.44}, "formation_energy_eV": {"r²SCAN": 0.78, "HSE06": 0.56, "DD-PBE0": 0.28, "HISS": 0.35, "HSE06, relaxed": 0.51}, "of_which_the_images'_correction_in_r²SCAN_eV": 0.08, "to_add_for_a_free_energy_eV": {"against": "1 bar of F₂ and 0.2 bar of O₂", "100 °C": -0.06}}], "between_the_charges'_forms_in_r²SCAN_Å": {"+1 and −1": 0.2}, "levels_from_the_conduction_edge_eV": {"(+1/−1)": {"r²SCAN": 1.04, "HSE06": 0.86, "DD-PBE0": 0.57, "HISS": 0.59}}, "stablest_of_these_charges_at_the_conduction_edge,_before_any_hop": {"r²SCAN": "+1", "HSE06": "+1", "DD-PBE0": "+1", "HISS": "+1"}, "those_methods_agree_on_it": true, "formation_energy_of_this_site's_bare_vacancy,_before_any_settling_elsewhere,_by_charge_eV": {"+2": {"r²SCAN": 3.27, "HSE06": 3.31, "DD-PBE0": 3.94, "HISS": 4.35}, "0": {"r²SCAN": 3.92, "HSE06": 3.7, "DD-PBE0": 3.72, "HISS": 4.15}}, "energy_of_filling_it_from_½F₂,_with_electrons_at_the_conduction_edge_eV": {"from charge 0 to +1": {"r²SCAN": -5.22, "HSE06": -4.86, "DD-PBE0": -4.58, "HISS": -4.97}, "from charge +2 to +1": {"r²SCAN": -4.57, "HSE06": -4.47, "DD-PBE0": -4.79, "HISS": -5.17}}, "if_it_parts_into_that_vacancy_and_a_distant_ion": {"added_ions_compared_in_this_cell": 2, "formation_energy_of_the_lowest_at_−1_eV": {"r²SCAN": -3.34, "HSE06": -3.44, "DD-PBE0": -3.75, "HISS": -4.21, "HSE06, relaxed": -3.39}, "its_sum_with_the_neutral_vacancy's_eV": {"r²SCAN": 0.58, "HSE06": 0.26, "DD-PBE0": -0.03, "HISS": -0.07}, "that_sum_over_the_searched_form_at_−1_eV": {"r²SCAN": -0.19, "HSE06": -0.3, "DD-PBE0": -0.31, "HISS": -0.41}, "level_(+1/−1)_with_that_sum,_from_the_conduction_edge_eV": {"r²SCAN": 0.94, "HSE06": 0.71, "DD-PBE0": 0.41, "HISS": 0.38}}, "notes": ["At charge +1, relaxing in HSE06 led to another structure, with a move of 0.6 Å, so that has no value.", "At charge +1, the film doesn't go back once the defect is undone, but in r²SCAN stays 0.08 eV over where it began.", "At charge −1, in r²SCAN and HSE06, the highest filled level lies over the conduction edge or within 0.3 eV of it, so in a larger cell the band may take its electrons.", "In r²SCAN, HSE06, DD-PBE0 and HISS it's a shallow donor here, unless the ion can leave its site behind, and this form at −1 is at most metastable.", "HSE06's relaxation of the perfect film moved an atom by 0.6 Å, so its formation energies may include a change of the film's own."], "note_on_the_runs": "A run of rough relaxations has up to four, with the time of all and the steps of the longest.", "run_times": ["rough r²SCAN relaxations of a search, in our DFT code, 35 runs (177 atoms): 129 to 3,040 s each on 4 vCPUs (AMD EPYC, Intel Xeon).", "relaxations with a learned potential, and not DFT (177 atoms): 8 s on one shared H100.", "r²SCAN relaxation and single point, in our DFT code, 3 runs (177 atoms): 261 to 813 s each on 8 vCPUs (AMD EPYC, Intel Xeon).", "single points in HSE06, DD-PBE0, HISS, with the search for lower states, in our DFT code, 2 runs (177 atoms): 59 to 73 s each on one H100.", "HSE06 relaxation and single point, in our DFT code, 2 runs (177 atoms): 24 to 28 s each on one H100.", "r²SCAN force constants by finite differences, in our DFT code, 3 runs (177 atoms): 217 to 471 s each on 8 vCPUs (AMD EPYC, Intel Xeon).", "the molecule F₂ in each method, with its modes, in our DFT code (2 atoms): 194 s on 8 vCPUs (AMD EPYC 9755).", "the molecule O₂ in each method, in our DFT code (2 atoms): 82 s on one H200.", "rough r²SCAN relaxations of a search, in our DFT code (177 atoms): 9 s on one H200.", "r²SCAN relaxation and single point, in our DFT code (177 atoms): 16 s on one H200.", "single points in HSE06, DD-PBE0, HISS, with the search for lower states, in our DFT code (177 atoms): 48 s on one H200.", "HSE06 relaxation and single point, in our DFT code (177 atoms): 28 s on one H200.", "single points in r²SCAN, HSE06, DD-PBE0, HISS, with the search for lower states, in our DFT code (177 atoms): 148 s on one H200.", "single points in HSE06, with the search for lower states, in our DFT code (177 atoms): 44 s on one H200."]}